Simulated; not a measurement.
{"formula": "Sb2Se3", "space_group": "P2_1/c", "property": "dielectric response", "method": {"name": "r²SCAN perturbation theory for the field, and r²SCAN+rVV10 finite displacements for the vibrations, at 0 K", "program": "dft", "known_error": "In our tests against measurements, in r²SCAN, electronic permittivities of main-group and closed-shell compounds were typically 4% too high (65 crystals), and static ones under 20 were 4% off (85, mostly measured at room temperature)."}, "notes": ["In our tests on crystals that have gaps under 1.5 eV and no Pb or Bi, the electronic permittivity was up to 40% off.", "The indices and the reflectance, at normal incidence, hold well below the gap and above the vibrations, and the polarisability is by Clausius and Mossotti's relation. A single permittivity is a mean over directions, and the single index and the reflectance follow from the mean electronic permittivity. The principal indices are listed lowest first, and the birefringence is their spread.", "Tensors have x along a and y in the plane of a and b, and a Born tensor is that of the atom at its site's listed position, with a row for each direction of the field. An element's sites are numbered in the structure's order.", "The listed frequencies are harmonic, at Γ and transverse, with each degenerate set given once. Stability away from Γ wasn't calculated.", "The values leave out spin–orbit coupling.", "The remaining notes are on the crystal's structure and ground state.", "Without spin–orbit coupling, a narrow gap in r²SCAN+rVV10 of a compound of Sb, Te, Hg or Tl can be too wide as well as too narrow."], "caution": "Some of these results are doubtful; see the notes after them.", "values": {"static_permittivity": 19.5, "electronic_permittivity": 10.8, "ionic_permittivity": 8.66, "refractive_index": 3.28, "principal_refractive_indices": [2.884, 3.358, 3.573], "birefringence": 0.69, "reflectance_below_the_gap": 0.284, "electronic_polarisability_Å3_per_formula_unit": 26.2, "static_permittivity_tensor": [[24.0, 0, -2.5], [0, 9.49, 0], [-2.5, 0, 24.8]], "electronic_permittivity_tensor": [[11.5, 0, -0.5], [0, 8.32, 0], [-0.5, 0, 12.6]], "born_charges_e": [{"site": "Sb1", "mean": 3.18, "tensor": [[3.74, -0.09, -0.18], [-0.05, 1.59, 0.23], [0.41, 0.66, 4.19]]}, {"site": "Sb2", "mean": 3.37, "tensor": [[3.98, -0.3, -0.22], [-0.26, 1.94, 0.7], [-0.79, -0.36, 4.19]]}, {"site": "Se1", "mean": -1.8, "tensor": [[-2.47, 0.08, -0.43], [0, -0.75, 0.39], [-0.1, 0.55, -2.18]]}, {"site": "Se2", "mean": -2.23, "tensor": [[-2.3, -0.12, 0.7], [0.21, -1.82, 0.04], [0.35, 0.31, -2.58]]}, {"site": "Se3", "mean": -2.51, "tensor": [[-2.96, -0.7, 0.13], [-0.17, -0.96, -0.24], [0.13, -0.12, -3.62]]}], "infrared_active_frequencies_cm-1": [30, 40, 50, 55, 59, 76, 76, 85, 85, 91, 94, 95, 98, 105, 119, 147, 163, 170, 173, 187, 187, 202, 203, 211, 214, 228, 228], "permittivity_that_each_adds": [0.09, 0.01, 0.18, 0.0, 0.02, 0.01, 0.41, 1.44, 0.0, 1.92, 0.04, 0.46, 0.0, 0.0, 0.06, 2.14, 0.0, 1.07, 0.02, 0.01, 0.45, 0.15, 0.03, 0.0, 0.04, 0.09, 0.03], "other_optical_frequencies_cm-1": [24, 26, 37, 40, 50, 51, 61, 64, 77, 78, 85, 86, 92, 93, 95, 104, 107, 116, 149, 167, 170, 172, 184, 191, 201, 205, 211, 215, 229, 234], "highest_polar_longitudinal_frequency_cm-1": 233}, "measured": ["Measured on Sb2Se3 (Sb2S3 type, Pnma): electronic permittivity 15.1 (single crystal, along c, 90 K, infrared reflectivity).", "Measured on Sb2Se3 (Sb2S3 type, Pnma): electronic permittivity 15.1 (single crystal, along c, 300 K, infrared reflectivity).", "Measured on Sb2Se3 (orthorhombic Pbnm, Pnma): highest zone-centre phonon 213.3 cm⁻¹ (single crystal, Raman spectroscopy).", "Measured on Sb2Se3 (Pnma): highest zone-centre phonon 213 cm⁻¹ (at 300 K, by Raman spectroscopy, on a single crystal).", "Measured on Sb2Se3 (Pnma): refractive index 5.132 (at 633 nm, crystalline state, ellipsometry).", "Measured on Sb2Se3 (Pnma): refractive index 4.939 (at 800 nm, crystalline state, ellipsometry).", "Measured on Sb2Se3 (amorphous): refractive index 3.66 (at 800 nm, ellipsometry).", "Measured on Sb2Se3 (Pnma): static permittivity 110 (approximate, at 10 GHz)."], "structure": {"cell": {"a": 4.282, "b": 10.232, "c": 13.724, "beta": 107.64}, "sites": [["Sb", "4e", 0.0932, 0.1746, 0.4886], ["Sb", "4e", 0.3639, 0.1816, 0.76], ["Se", "4e", 0.0968, 0.606, 0.6015], ["Se", "4e", 0.3455, 0.0909, 0.345], ["Se", "4e", 0.4089, 0.7021, 0.3798]], "relaxed_in": "r²SCAN+rVV10", "starting_structure": "a calculated one from the Open Quantum Materials Database"}, "ground_state": {"method": "r²SCAN+rVV10", "program": "dft", "energy_above_hull_meV_per_atom": 25, "magnetic_order": "none"}, "notes_on_the_results": {"notes": ["Light that passes straight through the layers has indices of 3.358 and 3.573, which differ by 0.215. The least direct gap is only 1.27 eV in r²SCAN+rVV10, whose gaps are usually too narrow, so the electronic permittivity and the figures that grow with it may be too large. In our tests r²SCAN's ε∞ was 7% above measurement in GaAs, but 29% in Cu₂O, whose band edge has d states.", "For a field straight across the layers the static permittivity is 9.49. Of the 8.66 that the ions add to the mean permittivity, 2.14 comes from the vibration at 147 cm⁻¹ (kinetic energy 73% Se and 27% Sb), 1.92 from that at 91 cm⁻¹ (75% Se and 25% Sb) and 1.44 from that at 85 cm⁻¹ (76% Se and 24% Sb). The lowest vibration that adds 0.1 or more is at 50 cm⁻¹ (54% Sb and 46% Se), and adds 0.18. The polar vibrations' mean frequency, weighted by what each adds and taken over inverse squares, is 103 cm⁻¹. That leaves out those under 40 cm⁻¹, which together add only 0.09.", "The lowest optical vibration's kinetic energy is 52% Sb and 48% Se, and the highest one's 57% Se and 43% Sb.", "The structure's symmetry forbids piezoelectricity.", "The remaining notes are on the crystal's structure and ground state.", "The crystal lies 25 meV per atom above another structure of this formula, a measured one (COD 1537807) in space group Pnma, whose strongest bonds, judged by their lengths, form chains."]}, "run_times": {"this_property": ["r²SCAN+rVV10 finite-difference Γ-point phonons with their ground state (20 atoms, 48 k-points): 5.3 min on 16 vCPUs (AMD EPYC).", "r²SCAN DFPT permittivity and Born charges with their ground state (20 atoms, 48 k-points, further k-points of its own for the field's response): 2.7 min on 16 vCPUs (AMD EPYC).", "Together these used 2.1 vCPU-hours."]}}